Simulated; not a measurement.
{"formula": "TlUBr5", "space_group": "C2/c", "property": "magnetic ground state among collinear orders", "method": {"name": "r²SCAN+U (U = 1 eV on uranium)", "program": "dft", "known_error": "On oxides and halides of Ce and uranium we have tested it on only two measured magnets, which are too few to give its error."}, "notes": ["The moments are spins alone, and a site's is that within a sphere whose radius is about 0.4 of its atom's shortest bond.", "A label such as Br2 counts that element's sites, in the structure's order.", "The values with spin–orbit coupling rest on a further run, with no atom moved and the spins started along c. All the others leave it out. A small change in an actinide's spin doesn't show that the coupling matters little.", "The moments on uranium are the spins alone, without the orbital moment, which opposes the spin and is usually as large or larger. The real moments on uranium, and their order, may be quite different, or they may vanish.", "In our tests on UO₂, CeO₂ and CeF₃, the gap in r²SCAN+U was about 1 to 3 eV too narrow (against the measured gaps in Chen and Kaltsoyannis, J. Phys. Chem. C 126, 11426, 2022; Lukens et al., Chemical Science, 2023; and Itoh et al., Journal of Luminescence, 2009).", "With spin–orbit coupling a gap in r²SCAN+U is usually too narrow, so it needn't be nearer the real one than the gap without."], "caution": "Some of these results are doubtful; see the notes after them.", "values": {"magnetic_order": "antiferromagnetic", "kind_of_order_is_decided_in_this_method": false, "net_moment_μB_per_formula_unit": 0.0, "site_moments_μB": {"U": [1.95, -1.95], "Br2": [0.03, -0.03], "Br3": [0.04, -0.04]}, "with_spin_orbit": {"sizes_of_spin_moments_μB": {"U": 1.82}}, "without_it_on_the_same_k_points": {"sizes_of_spin_moments_μB": {"U": 1.96}}, "list_of_orders": [{"order": "spins opposed in all of the U–U pairs at 5.68 Å and all at 7.57 Å", "energy_meV_per_magnetic_atom": -0.3}, {"order": "the ground state's order (spins opposed in all of the U–U pairs at 5.68 Å and none at 7.57 Å)", "energy_meV_per_magnetic_atom": -0.3}, {"order": "spins opposed in half of the U–U pairs at 5.68 Å and all at 7.57 Å", "energy_meV_per_magnetic_atom": -0.2}, {"order": "spins opposed in half of the U–U pairs at 5.68 Å and none at 7.57 Å", "energy_meV_per_magnetic_atom": -0.2}, {"order": "parallel spins", "energy_meV_per_magnetic_atom": 0}]}, "structure": {"cell": {"a": 12.552, "b": 8.477, "c": 11.369, "beta": 113.68}, "sites": [["Tl", "4e", 0, 0.475, 0.25], ["U", "4a", 0, 0, 0], ["Br", "4e", 0, 0.0732, 0.25], ["Br", "8f", 0.0929, 0.2976, 1.0104], ["Br", "8f", 0.2162, 0.1257, 0.6238]], "relaxed_in": "r²SCAN+U (U = 1 eV on uranium)", "starting_structure": "a calculated one from the Alexandria database"}, "ground_state": {"method": "r²SCAN+U", "program": "dft", "energy_above_hull_meV_per_atom": 42}, "notes_on_the_results": {"notes": ["By their coarse meshes of k-points, the list's energies can be several meV off.", "The lowest orders that were compared lie within 1 meV per magnetic atom of each other, so in this method the crystal would order only below about 10 K, if at all, unless other pairs of spins couple more strongly.", "The magnetic order is undecided, since the lowest states are too close to rank with confidence. One of them has a net moment of 2.0 μB per formula unit, and the values are for another. Spins are opposed in all of the U–U pairs at 5.68 Å and in none at 7.57 Å. The spins form alternating (001) layers, 5.2 Å apart. The pairs that Br bridges at over 140° are U–Br–U at 5.68 Å (155°), all opposed.", "This is the lowest state found from eight collinear starts. The list's distances and energies, per U, are from rougher runs with fewer k-points, on the structure relaxed from parallel spins. With the full k-points, and relaxed only where that promised a gain, this state lies 0.2 meV per U below parallel spins. Relaxing this order promised next to no gain, so its structure is the one to which the parallel start relaxed. The gap depends on the order: in r²SCAN+U and on the same k-points, another state, with a net moment of 2.0 μB per formula unit, has a gap that is 0.15 eV narrower. The list leaves out further states, from −0.1 up.", "The electrons with a U may settle in several states, and this is the lowest that a search found in this cell."]}}